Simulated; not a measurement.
{"formula": "Y8FeIn3", "space_group": "P6_3mc", "property": "orbital make-up of the electronic states", "method": {"name": "r²SCAN, with Löwdin's projections of the states", "program": "our DFT code", "known_error": "In our tests on 61 crystals, our DFT code and VASP agreed within 0.05 eV on a centre and 1 point on a share nine times in ten, but another choice of orbitals often changes a share by 10 to 60% of itself, and typically moves a centre by 0.1 eV, or by 0.3 for an early metal's d and 0.7 for a metal's p."}, "notes": ["Our DFT code projects the states on free atoms' orbitals, made orthogonal by Löwdin's method, and our own script averages over energy, so counts and shares are approximate.", "A shell's centre is the mean energy of the middle 80% of its filled states, over all its element's atoms, and its marks are the means around their 10% and 90% points. Its count includes its share of the bonds, so a formally empty shell has one too.", "Energies are from the Fermi level, and states are counted down to −12 eV, or −17 for Y 4d, In 5s and In 5p. A shell may have gaps between its marks, so its centre is a mean and needn't be a level. Weight in a distant band can pull a mark far out, and the centre too.", "Densities of states are of both spins, and are converged to about 5%, except beside narrow peaks and in dips. Those at the Fermi level are averaged over about 0.1 eV, so beside a steep edge they take in its tail.", "The rest of the states lies in shells that aren't named, such as most elements' outer s, or in no orbital, as between the atoms. Most metals' empty p shells aren't projected on, so their neighbours' counts and shares take in part of that weight.", "The d shell of Y is wide enough to take in part of the neighbours' states, so its weight in the filled states and at the Fermi level can be too high.", "These states are calculated without spin–orbit coupling, which would split In 5p.", "The remaining notes are on the crystal's structure and ground state.", "r²SCAN puts the magnetic metals Cr, Fe and Co too low in energy beside many of their compounds, so one that has been made can seem unstable, most of all where that element is among its competing phases.", "r²SCAN can give a metal moments that are too large, or that the real one lacks, and can choose the wrong order."], "values": {"filled_shells": {"Y 4d": {"electrons_per_atom": 2.0, "centre_eV": -1.32, "lower_mark_eV": -3.8, "upper_mark_eV": -0.3}, "Fe 3d": {"electrons_per_atom": 6.7, "centre_eV": -2.11, "lower_mark_eV": -3.0, "upper_mark_eV": -0.5}, "In 5s": {"electrons_per_atom": 1.2, "centre_eV": -5.72, "lower_mark_eV": -6.4, "upper_mark_eV": -4.0}, "In 5p": {"electrons_per_atom": 2.6, "centre_eV": -1.63, "lower_mark_eV": -3.1, "upper_mark_eV": -0.6}}, "states_at_the_fermi_level_per_eV_per_atom": 0.32, "mean_states_per_eV_per_atom_in_ranges_from_the_fermi_level": {"−1.5 to 0 eV": 1.0, "−0.3 to 0 eV": 0.72, "0 to 0.3 eV": 0.35, "0 to 1.5 eV": 0.95}, "shares_at_the_fermi_level_percent": {"Y 4d": 66, "In 5p": 11, "Fe 3d": 10, "In 5s": 1, "the rest": 13}, "states_at_the_fermi_level_per_eV_per_atom_of_its_element": {"Y 4d": 0.32, "Fe 3d": 0.38, "In 5s": 0.007, "In 5p": 0.15}}, "structure": {"cell": {"a": 10.468, "c": 7.022}, "sites": [["Y", "2a", 0, 0, 0], ["Y", "2b", "1/3", "2/3", 0.107], ["Y", "6c", 0.1744, 0.8256, 0.7783], ["Y", "6c", 0.4666, 0.5334, 0.4859], ["Fe", "2b", "1/3", "2/3", 0.7243], ["In", "6c", 0.1638, 0.8362, 0.242]], "relaxed_in": "r²SCAN", "starting_structure": "a guess, made by putting other elements into another crystal's structure, and relaxing or resizing it with learned potentials"}, "ground_state": {"method": "r²SCAN", "program": "our DFT code", "energy_above_hull_meV_per_atom": 4, "magnetic_order": "ferromagnetic"}, "notes_on_the_results": {"notes": ["Within 1.5 eV of the Fermi level the density of states, per eV and atom and averaged over about 0.1 eV, is highest (1.46) at +1.25 eV. Within 1.5 eV of the Fermi level it is lowest (0.28) at +0.10 eV."]}, "run_times": {"this_property": ["Our DFT code, r²SCAN single point with density of states (24 atoms, 80 k-points, 640-point k-mesh for the density of states, spin-polarised): 2.9 min on 16 vCPUs (AMD EPYC)."]}}